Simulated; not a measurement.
{"material": "amorphous Mo₄₉Si₂₉Al₂₂", "nominal_atomic_percent": {"Al": 22.0, "Mo": 49.0, "Si": 29.0}, "how_its_cells_were_made": "The learned potential PET-MAD-S 1.6 cooled 6 melts of about 100 atoms (starting temperature 2200 to 2500 K) at 24 to 28 K/ps, with its pressure corrected to DFT's, to 45% of their starting temperature, and then to 300 K in a few ps. VASP, in r²SCAN at one k-point, without spin, then relaxed each glass's atoms and volume at 0 K. So fast a quench leaves more disorder than a real glass has, and the composition may really crystallise or unmix.", "cell": "Number 5 of 6. One cell's values scatter about the glass's.", "atoms_in_the_cell": {"Al": 22, "Mo": 49, "Si": 29}, "structure": {"method": "A learned potential's quench, relaxed in r²SCAN by VASP.", "cubic_cell_side_angstrom": 11.411, "positions_angstrom": {"Al": [[1.12, 6.09, 1.81], [11.06, 5.33, 7.17], [9.65, 3.74, 5.01], [5.08, 7.14, 10.64], [1.86, 4.22, 8.11], [7.22, 0.5, 6.05], [6.74, 2.83, 8.42], [10.11, 6.03, 0.69], [2.36, 3.23, 5.25], [0.84, 9.1, 9.42], [8.24, 10.55, 2.64], [7.69, 7.85, 3.77], [1.58, 7.73, 7.31], [5.3, 10.36, 6.78], [8.31, 1.56, 9.99], [6.43, 1.25, 3.64], [1.74, 2.29, 10.38], [5.7, 11.09, 1.52], [1.12, 11.01, 11.29], [7.83, 10.6, 11.38], [3.59, 1.76, 3.01], [3.03, 5.78, 5.89]], "Mo": [[2.94, 0.1, 9.31], [0.35, 10.48, 7.27], [0.66, 8.45, 0.64], [11.23, 10.57, 2.91], [0.43, 5.03, 4.51], [7.38, 8.68, 6.32], [3.23, 5.13, 3.24], [7.79, 1.7, 1.26], [9.34, 8.28, 1.78], [3.41, 0.86, 0.43], [2.35, 1.67, 7.41], [7.18, 10.9, 8.62], [5.79, 0.86, 10.36], [9.96, 10.55, 9.63], [10.79, 3.37, 9.13], [1.39, 9.27, 4.95], [6.41, 8.43, 1.29], [2.27, 10.27, 2.35], [0.02, 2.45, 6.47], [0.36, 4.23, 11.39], [10.58, 1.54, 11.07], [5.87, 6.03, 6.56], [6.57, 4.1, 11.11], [5.2, 6.81, 3.81], [10.22, 3.61, 2.23], [9.06, 1.29, 4.19], [3.42, 7.22, 1.42], [6.17, 10.0, 4.3], [9.33, 5.51, 9.58], [10.2, 7.98, 7.83], [3.54, 6.25, 8.45], [3.62, 9.66, 0.17], [8.95, 6.17, 5.73], [9.33, 1.26, 7.48], [7.11, 3.21, 5.78], [0.49, 6.25, 9.65], [9.73, 9.16, 4.87], [4.05, 8.23, 5.99], [4.51, 1.31, 5.53], [5.74, 8.08, 8.21], [3.54, 9.11, 8.78], [5.7, 3.74, 2.8], [4.15, 3.12, 9.71], [1.21, 1.49, 1.74], [3.26, 3.75, 0.95], [1.78, 0.57, 4.74], [7.82, 5.71, 2.23], [4.39, 3.61, 7.25], [7.85, 8.35, 9.78]], "Si": [[5.35, 2.27, 0.91], [10.19, 7.98, 10.43], [4.86, 1.15, 8.02], [2.8, 10.55, 6.73], [5.74, 9.64, 10.31], [8.88, 3.96, 7.46], [9.17, 10.18, 7.18], [7.87, 6.63, 7.94], [10.76, 0.02, 5.32], [9.06, 3.68, 11.38], [1.31, 3.76, 2.5], [7.99, 3.3, 3.21], [0.05, 2.19, 3.96], [2.68, 7.5, 3.87], [3.75, 10.48, 4.43], [10.07, 1.06, 1.98], [2.54, 7.56, 10.49], [2.66, 5.15, 10.53], [0.23, 0.94, 8.82], [9.97, 6.21, 3.37], [5.73, 5.17, 9.0], [7.02, 5.29, 4.49], [7.6, 6.45, 11.32], [10.21, 10.31, 0.65], [11.24, 7.29, 5.55], [5.4, 5.74, 1.35], [4.82, 4.21, 4.98], [0.15, 8.12, 3.09], [4.49, 9.06, 2.67]]}}, "density": {"method": "The volume that VASP's r²SCAN gave after the learned potential's quench.", "known_error": "Against 31 measured amorphous metals it was 3% high on average, and its root-mean-square error in a change was 9%.", "g_per_cm3": 6.83}, "resistivity": {"method": "Calculated by the Kubo–Greenwood formula, in r²SCAN without spin, by our plane-wave PAW DFT code, at 500 eV on a shifted 3×3×3 mesh. The formula's delta function is broadened to a half-width of 0.1 eV at 1/e of its height. The conductivity is averaged over the axes. The structure is VASP's relaxed one, with no thermal motion, so the temperature enters only by the Fermi function. Spin–orbit coupling, localisation beyond the cell, and a real sample's impurities, voids and surfaces are left out.", "known_error": "It narrowly missed our bar on 93 measured amorphous metals with under 40% of Mn, Fe and Co. It was about 10% low on average, and the root-mean-square error of the logarithm was 26% (32% among films), against 53% for one constant. By a split made afterwards, the 71 that are based on transition metals give 21% against 28%, with 83% of clearly different pairs in the right order, where our bar is 85%. All ten that measure over 300 µΩ cm came out at 0.4 to 0.7 of that. Only one of the 93 held nitrogen, and none was a boride or phosphide of an early transition metal.", "at_300_k_microohm_cm": 214.0, "at_other_broadenings_microohm_cm": {"0.05 eV": 194.0, "0.2 eV": 205.0, "0.4 eV": 192.0}, "notes_on_the_results": {"cautions": ["The ten checked alloys that were calculated at over 200 µΩ cm came out at 0.5 to 1.4 of their measured values, and mostly too low."]}}, "density_of_states": {"method": "Our sums over the same levels, in r²SCAN without spin, by our plane-wave PAW DFT code, each broadened by exp(−x²/s²) with s = 0.15 eV, and counting both spins.", "known_error": "It wasn't checked against measurements. A measured Sommerfeld coefficient is larger than the bare one, by the electrons' coupling to vibrations and spins.", "at_the_fermi_level_per_ev_and_atom": 0.54}, "run_times": ["r²SCAN ground state and Kubo–Greenwood sums in our DFT code (100 atoms): 151 s on 16 vCPUs (AMD EPYC)."]}